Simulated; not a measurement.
{"formula": "Ti2Ni9Rh", "space_group": "P4/mmm", "property": "pair of antisites", "of": {"defect": "Ni and Rh on each other's sites", "charge": 0}, "method": {"name": "r²SCAN supercell, relaxed in a fixed cell", "program": "dft", "known_error": "It wasn't checked against measurement; in our tests larger cells changed it by up to 0.52 eV, and may change it by more where the two atoms aren't neighbours or leave their sites."}, "notes": ["Two nearby atoms of unlike elements, from among Ni, Rh and Ti, were exchanged in an antiferromagnetic supercell of 192 atoms that repeats every 10.1 Å, and all atoms were relaxed in the fixed cell.", "An element's sites are numbered in the order in which the structure lists them.", "The remaining notes are on the crystal's structure and ground state.", "r²SCAN can give a metal moments that are too large, or that the real one lacks, and can choose the wrong order."], "caution": "The crystal's structure or ground state is in some doubt; see the notes after the results.", "values": {"energy_to_exchange_two_nearby_atoms_eV": -0.64}, "structure": {"cell": {"a": 3.57, "c": 10.782}, "sites": [["Ti", "2g", 0, 0, 0.3332], ["Ni", "1c", 0.5, 0.5, 0], ["Ni", "2e", 0, 0.5, 0.5], ["Ni", "2h", 0.5, 0.5, 0.3351], ["Ni", "4i", 0, 0.5, 0.1685], ["Rh", "1a", 0, 0, 0]], "relaxed_in": "r²SCAN", "starting_structure": "a calculated one from the Alexandria database"}, "ground_state": {"method": "r²SCAN", "program": "dft", "energy_above_hull_meV_per_atom": 85, "magnetic_order": "antiferromagnetic", "kind_of_order_is_decided_in_this_method": false}, "notes_on_the_results": {"notes": ["The cheapest pair is Ni3–Rh (4.41 Å), whose exchange takes −0.64 eV. Since that is below zero, the crystal is lower with some atoms exchanged than in this order.", "The mean distance to the atoms that were nearest to each site goes from 2.53 to 2.57 Å with Rh on Ni3's site (4 Ti and 8 Ni) and from 2.54 to 2.50 Å with Ni on Rh's site (12 Ni).", "The exchanged atoms' moments: Rh −0.1 μB, against −0.9 on its own site; Ni −0.9 μB, against +0.0 on its own site. Each is counted in a sphere whose size follows the atom's shortest bond, so part of a change can come from that. It has a net moment of 0.10 μB.", "A learned potential (PET-OMat) gave DFT its first guesses, and found no other low minimum by pushing the atoms around this pair, leaving aside any in which it goes back. Also relaxed: Ni2–Rh (5.68 Å), at the same energy; Ni4–Rh (2.55 Å), 0.21 eV higher; Ni1–Rh (2.52 Å), 0.23 eV higher; Ni1–Ti (4.39 Å), 0.68 eV higher; Rh–Ti (3.59 Å), 0.90 eV higher; Ni4–Ti (2.52 Å), 1.10 eV higher. Part of that comparison is only on the relaxation's coarser k-points. Further pairs were relaxed only with that potential, which puts Ni3–Ti (2.52 Å) and Ni2–Ti (2.53 Å) higher, though it can misrank them.", "The remaining notes are on the crystal's structure and ground state.", "The magnetic order is undecided, since the lowest states are too close to rank with confidence.", "The ground state leaves out spin–orbit coupling, which is strong on Rh, and can change or remove the moments, and with them the order and any gap."]}, "run_times": {"this_property": ["Choice of a supercell: 2 s on 16 vCPUs (AMD EPYC).", "The learned potential PET-OMat, relaxations of a supercell with an antisite pair (192 atoms, 9 defect positions): 65 s on 16 vCPUs (AMD EPYC).", "r²SCAN relaxation in a fixed cell, 8 runs (192 atoms, 8 k-points, spin-polarised): from 4.2 min (4 steps) to 33 min (5 steps) on 16 vCPUs, summing to 97 min.", "r²SCAN single point, 22 runs (spin-polarised): from 44 s (24 atoms, 512 k-points) to 25 min (192 atoms, 8 k-points) on 16 vCPUs, summing to 3.6 h.", "r²SCAN single point (24 atoms, 64 k-points, spin-polarised): 50 s on 4 vCPUs (Intel Xeon).", "r²SCAN single point, 2 runs (192 atoms, 64 k-points, spin-polarised): 43 to 53 min each on 32 vCPUs (Intel Xeon).", "Together these used 135 vCPU-hours.", "Its runs, timed or not, include those on the perfect crystal."]}}